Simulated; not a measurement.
{"formula": "WRhP2", "space_group": "P6_3/mmc", "property": "optical response and colour of a metal", "method": {"name": "r²SCAN", "program": "dft", "known_error": "In our tests on 21 metals, its reflectance near 633 nm missed the measured one by 4 percentage points in the median, but by 19 to 28 in copper, TiN and AuAl₂, and in an earlier test by 38 in VN."}, "notes": ["The spectrum is that of independent particles, without local fields or spin–orbit coupling. The free electrons' damping isn't calculated, but taken as 0.1 eV. The transitions between bands are smeared by 0.1 eV, and their lifetimes, which would smooth peaks and dips, are left out.", "A reflectance is a flat surface's at normal incidence, and the colour is that of its mirror reflection in daylight. They and ε are means over polarisations. The film is free-standing and has that mean ε, and the sunlight is AM1.5G. The sphere is far smaller than the wavelength, and a value for a range is a mean over photon energy. The dip is the lowest clear local minimum from 390 to 750 nm, and its place is only rough.", "The lowest plasmon is taken as the first energy at which ε₁ rises through zero with an ε₂ under 2, or under 5 if that zero is sharp. The strongest peak of energy loss can lie far higher. Over 8 eV ε₁ often grazes zero, so the plasmon can be many eV wide, and another zero could have counted. Its energy hasn't been tested against measurement."], "structure": {"cell": {"a": 3.379, "c": 11.712}, "sites": [["W", "2b", 0, 0, 0.25], ["Rh", "2a", 0, 0, 0], ["P", "4f", "1/3", "2/3", 0.1209]], "relaxed_in": "r²SCAN", "starting_structure": "a calculated one from the Alexandria database"}, "values": {"unscreened_plasma_energy_of_free_electrons_eV": 4.35, "least_unscreened_plasma_energy_over_polarisations_eV": 3.98, "polarisation_of_plasmon_and_onset": "along c", "lowest_plasmon_eV": 22.38, "interband_onset_eV": 0.72, "reflectance_percent": {"450 nm": 51, "550 nm": 46, "633 nm": 48, "650 nm": 48}, "permittivity_at_633_nm": {"ε1": 9.4, "ε2": 17}, "dip_in_reflectance": {"wavelength_nm": 560, "reflectance_percent": 46}, "interband_ε2": {"0.5 eV": 5.2, "0.75 eV": 7.7, "1 eV": 16, "1.25 eV": 23, "1.5 eV": 23, "2 eV": 17, "3 eV": 17, "5 eV": 11}, "colour_CIELAB": {"L*": 75, "a*": 1, "b*": -3, "C*": 3}, "sunlight_absorbed_by_an_opaque_piece_percent": 50, "daylight_through_a_10_nm_film_percent": 23, "width_of_hyperbolic_range_eV": 0.0, "absorption_of_a_small_sphere_in_water_um2_per_um3": {"400 to 700 nm": 11, "700 to 1350 nm": 4.6}, "mean_interband_ε2_from_800_to_2500_nm": 15}, "ground_state": {"method": "r²SCAN", "program": "dft", "energy_above_hull_meV_per_atom": 58, "magnetic_order": "none"}, "notes_on_the_results": {"notes": ["The free electrons' plasma energy is 4.35 eV (4.0 across c and 5.0 along c). The plasmon is given for light polarised along c, where the crystal conducts best. That polarisation's ε₁ first rises through zero at 0.91 eV, but with an ε₂ of 7.8 that is too damped to count as a plasmon. The lowest zero that is sharp, or has little loss, is the plasmon at 22.38 eV.", "Up to 8 eV, the mean ε₂ of the transitions between bands has local peaks of 23 at 1.4 eV, 21 at 2.5 eV and 13 at 6.2 eV. For light polarised along c, the ε₂ of the transitions between bands first reaches 1 at 0.72 eV. A clear window, in which it stays under 1 just above the plasmon, is looked for only where the plasmon lies under 5 eV.", "At 633 nm, depending on the polarisation, it reflects 49% across c and 45% along c, a contrast of 4 points.", "Between 0.5 and 5 eV, a small sphere of it in water absorbs with its most prominent peak at 0.86 eV, where its cross-section for each volume is 6.0 μm² per μm³ and ε is −3.9 + 7.0i for the polarisation that absorbs most. By 5 eV that cross-section has risen further, to 29. The sphere's plasmon needs ε₁ near −3.5 and a small ε₂.", "From 6.69 eV to 7.29 eV, ε₁ is negative for one polarisation and positive for another, and that is the widest of several such stretches. But to count as hyperbolic it has to be larger in size than ε₂ in both, and no such range is 0.05 eV wide. Within that stretch it comes nearest at 7.12 eV, where ε is 1.3 + 10i across c and −3.8 + 9.4i along c."]}, "run_times": {"this_property": ["r²SCAN single point with independent-particle optics (8 atoms, 676 k-points, 98 bands, k·p interpolation between the k-points): 77 s on 4 vCPUs (AMD EPYC)."]}}